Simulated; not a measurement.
{"subject": "Diffusion of one Rh adatom on bare Si(100), with buckled dimers (p(2×2))", "series": ["Adatoms on bare Si(100), with buckled dimers (p(2×2)), in which the adatom changes", "Rh adatoms on bare faces of compounds and semiconductors, in which the substrate changes"], "substrate": "The cell has H₁₆Si₅₆ and one adatom, in 10.87 × 10.87 Å at 90°, and is 24.7 Å high. The slab was cut from the bulk crystal, with 7 atomic layers and an H-capped back. The lowest 2 layers and their H are held. Its lattice constants are r²SCAN+rVV10's. The p(2×2) buckling stands in for the real face's closely related c(4×2). The clean slab was relaxed in each semilocal method, also from one random shake, which found nothing lower by over 0.02 eV.", "method": {"r²SCAN+rVV10": "Plane-wave PAW in the DFT code, with a cutoff of 510 eV (the middle of a smooth one), 2 × 2 k-points shifted off Γ, Gaussian smearing of 0.01 eV extrapolated to zero, and a dipole correction. Spin is collinear, with a free moment. Each site and saddle is converged to 0.03 eV/Å on DFT's own forces, and each saddle's DFT curvature along its path is negative or nearly zero, unless a doubt says otherwise. Forces had an SCF tolerance of 1e-6 eV an atom, which is looser than the default. Each energy had the default, and the program's search for lower electronic states.", "rev-vdW-DF2": "Converged in the same way in the same cell, with a cutoff of 510 eV. Its points began at r²SCAN+rVV10's, and it had no search of its own for other sites or paths.", "PBEsol": "Converged in the same way in the same cell, with a cutoff of 510 eV. r²SCAN+rVV10's points didn't give its barriers, so it had a search of its own, from those paths.", "HSE06+D3(BJ)": "Single points on r²SCAN+rVV10's structures, at 510 eV, with the search for lower electronic states. D3 has its published weights, under which its coefficients can jump along a path, so the barriers are HSE06's without it. Only each route's highest saddle was repeated.", "search": "The learned potential PET-MAD-S v1.6.0, corrected to this case's 156 r²SCAN+rVV10 points, proposed the structures. From 17 unlike places it found 12 sites and traced 87 paths between sites. Exchange with the surface's atoms isn't covered. Every energy here is DFT's, but which sites a saddle joins, and the stability of each point in other directions, rest on that corrected potential. One more round let routes stop at minima beneath the surface that lie above the lowest site, and gave no clearly lower route on the corrected potential.", "left_out": "The energies have no zero-point or thermal part, and no spin–orbit coupling. The cell is neutral, and the surface has no defects but those named."}, "known_errors": ["Against 87 measured barriers on flat faces, mostly of metals, r²SCAN+rVV10's median error is 26% (0.08 eV), more often too high than too low, which misses our mark of 20%. Between cases that share an adatom or a substrate and differ by over 0.1 eV, it has the right order in 169 of 186 pairs, with a mean error of 47% of the mean difference. The measurements have errors too, and those of different laboratories sometimes differ severalfold. Only 9 of them aren't on metals (Ge(001), Si(001), TiO2(110), graphene), and there the median error is 31% (0.09 eV), or 26% in PBEsol.", "Against 26 measured adsorption energies of metal atoms, nearly all on metals, r²SCAN+rVV10's median error is 26% (0.53 eV; always guessing the measured median gives 15%), and it binds too strongly in 21. That misses our mark of 10%.", "A harder search from other starts, begun on another potential, was made for 19 random cases of this sort (4 slower ones, on the less symmetric faces above all, had not ended, and may do worse). It changed 1 of 18 barriers by over 0.03 eV (+0.12 eV), and 3 more had a value in only one of the searches. Rearranged structures are only met by chance, and it met one over 0.1 eV below the usual search's lowest in 4 of those cases. In one its lowest site was 0.1 eV (3%) lower.", "Thicker or wider slabs of this sort weren't tried with an adatom."], "meanings": "An adsorption energy is from the clean slab and the free atom, and is negative where the atom binds. A barrier for hopping is the highest saddle on the lowest route that was found from the adatom's lowest site to a copy of it, less that site's energy. A structure counts as rearranged, and not as a site, if an atom of the slab has left its place, or if the adatom lies over 2 Å below where it would touch the slab from above (by covalent radii).", "doubts": ["Some of these results are doubtful; see the notes after them."], "energies_eV": {"adsorption energy": {"r²SCAN+rVV10": -5.089, "rev-vdW-DF2": -5.305, "PBEsol": -6.097, "HSE06+D3(BJ)": -4.439}, "adsorption energy in the rearranged structure": {"r²SCAN+rVV10": -5.316}}, "not_found": ["The barrier for hopping in the easiest direction isn't given in PBEsol, as PBEsol's lowest route runs below the site from which it starts, by 0.30 eV on the corrected potential, so the atom may be trapped on the way. That route's top lies 0.37 eV above the site."], "agreement_between_methods": ["The barrier for hopping spans 0.158 eV among these 3 methods, or 33% of their mean size.", "The adsorption energy spans 1.658 eV among these 4 methods, or 32% of their mean size.", "They agree on the sign of each energy that more than one of them gives."], "sites_and_saddles_in_r²SCAN+rVV10": {"lowest site": {"nearest_neighbours_A": "1 Si at 2.32, 1 Si at 2.38, 1 Si at 2.40, 1 Si at 2.42, 1 Si at 2.63", "height_over_the_clean_slab's_outermost_atom_A": -0.69, "most_displaced_atom_of_the_slab": "Si, by 0.70 Å", "adatom's_Bader_charge_e": -0.67, "adatom's_Hirshfeld_moment_muB": 0.01, "cell's_moment_muB": 1.0, "highest_filled_and_lowest_empty_level_at_the_sampled_k_points_from_the_vacuum_eV": {"r²SCAN+rVV10": [-5.11, -4.66], "HSE06+D3(BJ)": [-5.23, -4.47]}, "atoms_around_the_adatom_A": "Rh 0.00 0.00 0.00; Si -0.65 -0.65 -2.14; Si -2.09 0.84 -0.75; Si 0.43 -2.25 -0.72; Si 2.22 -0.94 0.22; Si -0.89 2.37 0.70; Si 0.59 3.43 -0.83; Si 2.06 2.09 -2.10; Si 0.72 0.72 -3.50; Si 3.50 0.71 -0.85; Si -0.32 -3.95 0.73; Si -4.18 0.15 0.03"}, "other site 1": {"energy_over_the_lowest_site_eV": 0.063, "nearest_neighbours_A": "1 Si at 2.32, 1 Si at 2.40, 1 Si at 2.41, 1 Si at 2.46, 1 Si at 2.59", "height_over_the_clean_slab's_outermost_atom_A": -0.68, "most_displaced_atom_of_the_slab": "Si, by 0.88 Å", "adatom's_Bader_charge_e": -0.64, "adatom's_Hirshfeld_moment_muB": 0.0, "cell's_moment_muB": 1.0, "highest_filled_and_lowest_empty_level_at_the_sampled_k_points_from_the_vacuum_eV": {"r²SCAN+rVV10": [-5.03, -4.62]}, "atoms_around_the_adatom_A": "Rh 0.00 0.00 0.00; Si 0.66 0.62 -2.13; Si -0.45 2.24 -0.75; Si 2.16 -0.79 -0.71; Si -2.23 1.00 0.28; Si 0.87 -2.35 0.65; Si -3.38 -0.66 -0.88; Si -0.59 -3.47 -0.84; Si -2.03 -2.13 -2.13; Si -0.69 -0.74 -3.52; Si 3.82 0.19 0.70; Si 0.30 3.91 0.73"}, "other site 2": {"energy_over_the_lowest_site_eV": 0.54, "nearest_neighbours_A": "1 Si at 2.23, 3 Si at 2.45", "height_over_the_clean_slab's_outermost_atom_A": -0.38, "most_displaced_atom_of_the_slab": "Si, by 0.89 Å", "adatom's_Hirshfeld_moment_muB": 0.48, "cell's_moment_muB": 1.0, "highest_filled_and_lowest_empty_level_at_the_sampled_k_points_from_the_vacuum_eV": {"r²SCAN+rVV10": [-4.99, -4.72]}, "atoms_around_the_adatom_A": "Rh 0.00 0.00 0.00; Si 1.17 -1.16 -1.50; Si -0.05 -2.43 0.26; Si 2.43 0.06 0.25; Si -0.39 0.39 -2.39; Si -1.79 1.78 -0.91; Si -0.83 3.56 0.41; Si -3.57 0.82 0.40; Si -1.68 -3.60 -1.05; Si 3.60 1.68 -1.05"}, "rearranged structure": {"energy_over_the_lowest_site_eV": -0.226, "place": "beneath the surface", "nearest_neighbours_A": "1 Si at 2.25, 2 Si at 2.44, 2 Si at 2.47, 1 Si at 2.56", "height_over_the_clean_slab's_outermost_atom_A": -1.65, "most_displaced_atom_of_the_slab": "Si, by 0.15 Å", "adatom's_Bader_charge_e": -0.81, "adatom's_Hirshfeld_moment_muB": 0.0, "atoms_around_the_adatom_A": "Rh 0.00 0.00 0.00; Si 1.47 -1.47 0.87; Si 0.79 2.06 -1.04; Si -2.06 -0.79 -1.04; Si 2.36 0.70 0.13; Si -0.70 -2.36 0.13; Si -0.54 0.54 -2.44; Si -3.36 0.74 0.21; Si -0.74 3.36 0.21; Si -2.39 2.39 1.65; Si 0.75 -3.51 -1.33; Si 3.51 -0.75 -1.33; Si 2.14 -2.14 -2.63; Si 0.76 -0.76 -3.92"}}, "in_the_other_searches": {"PBEsol": {"lowest site": {"nearest_neighbours_A": "1 Si at 2.33, 1 Si at 2.37, 1 Si at 2.40, 1 Si at 2.42, 1 Si at 2.58", "size_of_the_adatom's_moment_muB": 0.01}, "saddle of the easiest hop": {"nearest_neighbours_A": "1 Si at 2.28, 1 Si at 2.35, 1 Si at 2.38, 1 Si at 2.42", "size_of_the_adatom's_moment_muB": 0.0}}}, "clean_surface": {"band_edges_on_a_Γ_centred_2x2_mesh_from_the_vacuum_eV": {"r²SCAN+rVV10": [-5.36, -4.98], "HSE06+D3(BJ)": [-5.52, -4.79]}, "the_same_at_the_k_points_of_the_adatom's_runs,_which_can_miss_the_edges": {"r²SCAN+rVV10": [-5.35, -4.9], "HSE06+D3(BJ)": [-5.51, -4.7]}}, "free_atom": {"moment_muB": {"r²SCAN+rVV10": 3.0, "rev-vdW-DF2": 3.0, "PBEsol": 3.0, "HSE06+D3(BJ)": 3.0}}, "notes_on_the_results": {"doubts": ["The search in PBEsol ended with a site or path that DFT hadn't converged and that might change a barrier.", "The search in PBEsol stopped at its limit of paths or time, with rival routes untraced, so a barrier may be too high, and the direction that is called the easiest is only the easiest that was found.", "In PBEsol the routes are those of an earlier round of the search. The last round's corrected potential lost one of them, or put its site or top at a point that DFT hadn't converged, within 0.1 eV.", "r²SCAN+rVV10 converged on a lower saddle than the one given, which the search's last paths don't include, so it may have missed a lower route.", "The search met a structure in which the atom has gone beneath the surface, or displaced or reacted with its atoms, and which is 0.23 eV lower in r²SCAN+rVV10 and 0.52 eV lower in PBEsol. So any barriers are those of a metastable adatom, and the barrier to that structure, which wasn't calculated, may be lower.", "In r²SCAN+rVV10 and PBEsol a path between sites that is lower than the hop leads down into a rearranged structure, on the corrected potential. It wasn't counted as a hop, so the atom may well sink or react before it hops, and no rates are given.", "At the other site 1 an atom far from the adatom has moved by 0.9 Å, so its energy probably depends on the cell's size.", "At the other site 2 an atom far from the adatom has moved by 0.8 Å, so its energy probably depends on the cell's size.", "In r²SCAN+rVV10 the rearranged structure has partly filled or nearly touching levels, so the energy and moment there may depend on the cell and the k-mesh, and no polaron was sought.", "For the lowest site, saddle of the hop in the easiest direction, saddle of the hop in another direction and clean slab, the program warned in HSE06+D3(BJ) that D3's coefficients switch near this geometry, which affects the adsorption energy."]}, "run_times": ["r²SCAN+rVV10 relaxation of a clean slab (72 atoms): 61 s on 16 vCPUs (AMD EPYC).", "search for sites and paths on the learned potential PET-MAD-S v1.6.0 (73 atoms): 1,804 s on 8 vCPUs (AMD EPYC).", "r²SCAN+rVV10 single points that steer the search in the DFT code, 33 runs (73 atoms): 55 to 436 s each on 16 vCPUs (AMD EPYC, AMD EPYC 9755, Intel Xeon, Intel Xeon 6975P-C, Intel Xeon Platinum 8259CL).", "search for sites and paths on the learned potential PET-MAD-S v1.6.0, corrected to the DFT points so far, 24 runs (73 atoms): 1,218 to 14,596 s each on 16 vCPUs (AMD EPYC, Intel Xeon).", "r²SCAN+rVV10 points that settle a minimum, and its search for lower states, in the DFT code, 5 runs (73 atoms): 181 to 710 s each on 16 vCPUs (AMD EPYC, AMD EPYC 9755, Intel Xeon).", "r²SCAN+rVV10 points that settle a saddle, and its search for lower states, in the DFT code, 14 runs (73 atoms): 173 to 904 s each on 16 vCPUs (AMD EPYC, AMD EPYC 9755, Intel Xeon, Intel Xeon 6975P-C).", "r²SCAN+rVV10 single point of a clean slab, with the search for lower states, in the DFT code (72 atoms): 67 s on 16 vCPUs (AMD EPYC).", "r²SCAN+rVV10 states of a free atom in the DFT code (1 atoms): 51 s on 8 vCPUs (AMD EPYC).", "r²SCAN+rVV10 single point of a clean slab, for its band edges, in the DFT code (72 atoms): 7 s on one H100.", "r²SCAN+rVV10 single points for the adatom's vibrations in the DFT code, 3 runs (73 atoms): 207 to 397 s each on 16 vCPUs (AMD EPYC, Intel Xeon).", "rev-vdW-DF2 relaxation of a clean slab, 2 runs (72 atoms): 26 to 85 s each on 16 vCPUs (AMD EPYC).", "rev-vdW-DF2 single point of a clean slab, with the search for lower states, in the DFT code (72 atoms): 47 s on 16 vCPUs (AMD EPYC).", "rev-vdW-DF2 states of a free atom in the DFT code (1 atoms): 38 s on 8 vCPUs (AMD EPYC).", "rev-vdW-DF2 points that settle a minimum, and its search for lower states, in the DFT code, 3 runs (73 atoms): 122 to 228 s each on 16 vCPUs (AMD EPYC).", "rev-vdW-DF2 points that settle a saddle, and its search for lower states, in the DFT code, 3 runs (73 atoms): 147 to 316 s each on 16 vCPUs (AMD EPYC, Intel Xeon).", "PBEsol relaxation of a clean slab, 2 runs (72 atoms): 13 to 61 s each on 16 vCPUs (AMD EPYC).", "PBEsol single point of a clean slab, with the search for lower states, in the DFT code (72 atoms): 36 s on 16 vCPUs (AMD EPYC).", "PBEsol states of a free atom in the DFT code (1 atoms): 18 s on 8 vCPUs (AMD EPYC).", "PBEsol points that settle a minimum, and its search for lower states, in the DFT code, 10 runs (73 atoms): 105 to 240 s each on 16 vCPUs (AMD EPYC, Intel Xeon, Intel Xeon 6975P-C).", "PBEsol points that settle a saddle, and its search for lower states, in the DFT code, 25 runs (73 atoms): 114 to 1,292 s each on 16 vCPUs (AMD EPYC, AMD EPYC 9755, Intel Xeon, Intel Xeon 6975P-C).", "PBEsol single points that steer the search in the DFT code, 61 runs (73 atoms): 29 to 184 s each on 16 vCPUs (AMD EPYC, AMD EPYC 9755, Intel Xeon, Intel Xeon 6975P-C, Intel Xeon Platinum 8375C, Intel Xeon Platinum 8488C).", "PBEsol single points that steer the search in the DFT code, 56 runs (73 atoms): 12 to 27 s each on one H100.", "PBEsol points that settle a saddle, and its search for lower states, in the DFT code, 17 runs (73 atoms): 30 to 99 s each on one H100.", "PBEsol points that settle a minimum, and its search for lower states, in the DFT code, 2 runs (73 atoms): 32 to 42 s each on one H100.", "HSE06+D3(BJ) single point of a clean slab, with the search for lower states, in the DFT code (72 atoms): 26 s on one H100.", "HSE06+D3(BJ) states of a free atom in the DFT code (1 atoms): 57 s on 8 vCPUs (AMD EPYC).", "HSE06+D3(BJ) single point of a clean slab, for its band edges, in the DFT code (72 atoms): 10 s on one H100.", "HSE06+D3(BJ) single points, with the search for lower states, in the DFT code (73 atoms): 64 s on one H100."]}